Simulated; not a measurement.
{"case": "O as an interstitial at the interface of NiSi₂(111) on Si(111), type B", "method": "The results below are calculated by density functional theory, and not measured. Each follows the name of its functional. The learned potential PET-MAD relaxed 156 starting structures. From its lowest, the roomiest holes and displacements of the best, r²SCAN in our DFT code (PAW, 500 eV, Gaussian smearing of 0.1 eV) relaxed 25 to 0.02 eV/Å on a shifted 3×3 k-mesh, and gave the listed sites' values on 6×6. The slab has a dipole correction. Its two ends are held, at the distance that PET-MAD's relaxation or else the clean cell gave, unless r²SCAN's stress across it was over 0.3 GPa and so reset that. HSE06, also in our DFT code, ran on the whole cell at r²SCAN's structures. Its value is its difference from r²SCAN on 4×4, added to r²SCAN's. Taking that on 3×3 instead moves the energies and shifts that are given by up to 0.03 eV. For 4 of HSE06's sites our DFT code warned that a state with a gap or unpaired electrons might lie lower, which wasn't pursued. Band edges are the bulk crystal's in the same functional, placed in the cell by the potential at its atoms. For the lower density, only each region's lowest site, and any undistorted rival of a distorted one, were relaxed again by r²SCAN in a wider cell, with spin where they had it and values on 3×3. The meshes leave a change of under about 0.03 eV between the densities unresolved. A site has spin only where a moment is given. Nothing has spin–orbit coupling.", "check_against_measurements": "This method failed its check against measurements: r²SCAN missed 14 segregation and partition energies at silicides and germanides by 0.46 eV (root mean square), against 0.28 eV for guessing zero, though nearly all of those rest on one study each and about half weren't at equilibrium. Its shifts at the lowest site missed 22 measured changes in the effective barrier, mostly at unknown densities of dopant, by 0.26 eV, against 0.29 eV for guessing no change, and had the right sign for only 11 of the 15 that were 0.1 eV or more. No measurement tested the segregation energy from the semiconductor's interior, which site is lowest, the barriers themselves, or any value in HSE06 or at the lower density.", "numerical_checks": "In 24 cases at contacts, r²SCAN single points in VASP came within 0.08 eV of our DFT code's for one segregation energy each and any shift, and a finer k-mesh moved those by up to 0.04 eV. A longer search found no lower site for that energy but for a form of Se in Si that only a dense sheet can take. A slab thinner by a fifth moved four dopants' energies at one contact by up to 0.07 eV from the semiconductor's interior and 0.13 eV from the metal's.", "limits": "This is one ordered interface at 0 K, with one dopant atom in each cell. It has no steps, dislocations, vacancies, clusters or second phases, which can dominate a real sample, and nothing tests whether so much of the dopant would dissolve.", "interface": "Calculated figures here are r²SCAN's, unless another method is named. NiSi₂ (fluorite type, space group Fm-3m, with a = 5.39 Å before straining) is laid with its (111) face on Si(111), and its [−1 0 1] direction along the semiconductor's [1 0 −1]. The semiconductor has r²SCAN's own lattice, and the contact is strained to fit it, by +1.1% both along that direction and across it. That leaves it under a mean tension of 2.2 GPa, which a relaxed film lacks. That stress lowers a dopant's energy inside the contact by about 0.07 eV for each 5 Å³ that it adds, and does the opposite for one that shrinks the crystal. The Si ends in a plane of 4 Si. The next plane has 4 Si, and the one over it 4 Ni. The bonds from the semiconductor to the contact, up to 1.2 times the sum of the covalent radii, are 4 Si–Si of 2.36 Å. In type B the silicide is turned by 180° about the normal. Each Ni atom at the interface has seven Si neighbours. The slab has 29 Å of the semiconductor under 14 Å of the contact. The contact's far face is held on the strained crystal's sites, and is bare. Hydrogen closes every bond of the semiconductor's far face. The learned potential PET-MAD searched over where each crystal ends and how the two lie, with single atoms of Ni and Si added or removed, and r²SCAN relaxed 3 of its lowest structures. The lowest with no twin inside the Si was taken. Short anneals with that potential then found no lower arrangement of the same atoms. The search may have missed a lower structure, and kept only abrupt ones, so any mixing or further reaction of the two crystals is left out. The structure wasn't compared with a measured one.", "definitions": "The segregation energy is that of the cell with O on the lowest site found at the interface, less that with it on the lowest found in one side's interior, both as an interstitial. It is negative where the dopant prefers the interface, which reaches from about 3.1 Å under the boundary to 3.4 Å over it. The boundary is the height at which Si, below, meets NiSi₂. The energies in sites count from that lowest site at the interface. Every cell is neutral and has one dopant, so in an interior too the dopants form a sheet. Its carriers can pass to the other side, 1 to 2 nm away, so that reference isn't a bulk crystal's at a set Fermi level. The shift is the doped cell's barrier for electrons less the clean cell's, from the electrostatic potential at the deep atoms of each side, so that it includes any band bending in the first 1 to 2 nm. The barrier for holes changes by as much the other way. A barrier lies between the Fermi level and a band edge of bulk Si, and is negative where the Fermi level is in that band. O was also tried in place of Ni or Si, with DFT only where the potential put that near the lowest. Sites that replace different atoms are compared at the chemical potentials that the crystals Si and NiSi₂ set.", "dopant_density_in_1e14_per_cm2": 1.95, "segregation_energy_eV": {"from the interior of Si": {"r2SCAN": 0.11, "HSE06": 0.1}, "from the interior of NiSi₂": {"r2SCAN": -1.4, "HSE06": -1.37}}, "electron_barrier_shift_eV": {"r2SCAN": -0.02, "HSE06": -0.03}, "lowest_site_at_the_interface": {"relaxed_in": "r2SCAN", "place": "the interface", "sort": "as an interstitial", "height_over_the_boundary_A": -3.1, "neighbours": "2 Si at 1.61 to 1.62 Å"}, "partition_energy_eV": {"inside NiSi₂ less inside Si": {"r2SCAN": 1.51, "HSE06": 1.47}}, "barriers_eV": {"r2SCAN": {"clean": {"for electrons": 0.69, "for holes": 0.09}, "doped": {"for electrons": 0.67, "for holes": 0.11}}, "HSE06": {"clean": {"for electrons": 0.87, "for holes": 0.28}, "doped": {"for electrons": 0.84, "for holes": 0.31}}}, "at_a_lower_density_in_r2SCAN": {"dopant_density_in_1e14_per_cm2": 0.49, "segregation_energy_eV": {"from the interior of Si": 0.08, "from the interior of NiSi₂": -1.4}, "electron_barrier_shift_eV": -0.01, "neighbours_at_the_interface": "2 Si at 1.61 Å"}, "sites": [{"relaxed_in": "r2SCAN", "place": "the interior of Si", "sort": "as an interstitial", "height_over_the_boundary_A": -15.7, "neighbours": "2 Si at 1.61 Å", "counts_as_the_interface": false, "energy_eV": {"r2SCAN": -0.11, "HSE06": -0.1}}, {"relaxed_in": "r2SCAN", "place": "the interface", "sort": "as an interstitial", "height_over_the_boundary_A": -3.1, "neighbours": "2 Si at 1.61 to 1.62 Å", "counts_as_the_interface": true, "energy_eV": {"r2SCAN": 0.0, "HSE06": 0.0}, "electron_barrier_shift_eV": {"r2SCAN": -0.02, "HSE06": -0.03}}, {"relaxed_in": "r2SCAN", "place": "the interface", "sort": "as an interstitial", "height_over_the_boundary_A": -1.6, "neighbours": "2 Si at 1.63 Å", "counts_as_the_interface": true, "energy_eV": {"r2SCAN": 0.23}, "electron_barrier_shift_eV": {"r2SCAN": 0.0}}, {"relaxed_in": "r2SCAN", "place": "the interface", "sort": "as an interstitial", "height_over_the_boundary_A": -0.1, "neighbours": "2 Si at 1.59 to 1.62 Å", "counts_as_the_interface": true, "energy_eV": {"r2SCAN": 0.07, "HSE06": 0.06}, "electron_barrier_shift_eV": {"r2SCAN": 0.0, "HSE06": 0.02}}, {"relaxed_in": "r2SCAN", "place": "the interface", "sort": "as an interstitial", "height_over_the_boundary_A": 1.2, "neighbours": "2 Si at 1.69 to 1.72 Å and 1 Ni at 1.95 Å", "counts_as_the_interface": true, "energy_eV": {"r2SCAN": 1.42}, "electron_barrier_shift_eV": {"r2SCAN": -0.11}}, {"relaxed_in": "r2SCAN", "place": "the interior of NiSi₂", "sort": "as an interstitial", "height_over_the_boundary_A": 6.8, "neighbours": "2 Si at 1.67 Å and 1 Ni at 1.90 Å", "counts_as_the_interface": false, "energy_eV": {"r2SCAN": 1.4, "HSE06": 1.37}}], "change_in_an_electrons_potential_energy": {"about": "In r²SCAN, with the dopant on that lowest site: the median over the other atoms in slices of 4 Å, against the deep atoms of Si.", "height_over_the_boundary_A": [-30, -27, -22, -17, -14, -10, -6, -2, 2, 6, 10, 14], "eV": [0.0, 0.0, 0.0, 0.0, 0.0, -0.02, -0.02, -0.06, 0.02, 0.02, 0.02, 0.02]}, "structures": {"about": "Cartesian positions in Å, both relaxed in r²SCAN. The doped one has the lowest site at the interface, and began from PET-MAD's relaxed structure. Atoms count from 1.", "cell": [[7.6993, 0.0, 0.0], [-3.8496, 6.6678, 0.0], [0.0, 0.0, 59.7085]], "boundary_z": 38.21, "held_atoms": [1, 2, 8, 9, 15, 16, 22, 23, 29, 30, 31, 32, 111, 113, 114, 121, 123, 124, 131, 133, 134, 141, 143, 144], "clean": ["Si 3.845 2.228 7.995", "Si 5.770 3.340 8.754", "Si -1.931 3.341 11.108", "Si -0.007 4.453 11.895", "Si -0.009 4.453 14.251", "Si 1.916 5.565 15.037", "Si 1.914 5.565 17.394", "Si 1.922 5.563 7.995", "Si -0.003 0.006 8.755", "Si 7.693 0.007 11.109", "Si 1.918 1.119 11.895", "Si 1.916 1.119 14.252", "Si 3.841 2.231 15.037", "Si 3.839 2.231 17.394", "Si -0.003 2.229 7.996", "Si 1.921 3.341 8.756", "Si 1.919 3.341 11.110", "Si 3.843 4.453 11.896", "Si 3.841 4.453 14.252", "Si -1.934 5.565 15.037", "Si -1.935 5.565 17.394", "Si -1.929 5.562 7.995", "Si 3.846 0.006 8.754", "Si 3.843 0.007 11.109", "Si 5.767 1.119 11.895", "Si 5.766 1.119 14.251", "Si -0.009 2.231 15.037", "Si -0.011 2.231 17.394", "H 3.842 2.230 6.500", "H 1.920 5.561 6.500", "H 0.000 2.229 6.501", "H -1.929 5.562 6.500", "Si 7.688 0.009 18.180", "Si 7.686 0.010 20.537", "Si 1.911 1.121 21.322", "Si 1.910 1.122 23.679", "Si 3.834 2.234 24.465", "Si 3.832 2.234 26.822", "Si 5.756 3.346 27.607", "Si 5.755 3.346 29.964", "Si -0.020 4.458 30.750", "Si -0.023 4.459 33.107", "Si 1.902 5.571 33.892", "Si 5.763 3.343 18.180", "Si -1.938 3.343 20.537", "Si -0.013 4.455 21.322", "Si -0.015 4.456 23.679", "Si 1.909 5.567 24.465", "Si 1.907 5.568 26.822", "Si 7.681 0.012 27.607", "Si 7.680 0.012 29.964", "Si 1.905 1.124 30.750", "Si 1.902 1.125 33.107", "Si 3.826 2.237 33.892", "Si 3.839 0.009 18.180", "Si 3.837 0.010 20.537", "Si 5.761 1.121 21.322", "Si 5.759 1.122 23.679", "Si -0.016 2.233 24.465", "Si -0.018 2.234 26.822", "Si 1.907 3.346 27.607", "Si 1.905 3.346 29.964", "Si 3.829 4.458 30.750", "Si 3.827 4.459 33.107", "Si -1.948 5.571 33.892", "Si 1.914 3.343 18.180", "Si 1.912 3.344 20.536", "Si 3.836 4.455 21.322", "Si 3.834 4.456 23.679", "Si -1.941 5.567 24.465", "Si -1.943 5.568 26.822", "Si 3.831 0.012 27.607", "Si 3.830 0.012 29.964", "Si 5.754 1.124 30.750", "Si 5.752 1.125 33.107", "Si -0.023 2.237 33.892", "Si 1.907 5.567 36.251", "Si 7.682 0.010 37.032", "Si 7.652 0.027 39.392", "Ni 1.877 5.584 40.234", "Si 1.863 5.592 42.462", "Si 1.875 1.140 40.777", "Ni -0.063 4.481 43.215", "Si 3.831 2.233 36.251", "Si 5.757 3.344 37.032", "Si 5.728 3.361 39.393", "Ni 3.802 2.250 40.234", "Si 3.788 2.258 42.462", "Si -0.050 4.474 40.777", "Ni 1.862 1.147 43.215", "Si -1.943 5.567 36.251", "Si 3.832 0.010 37.032", "Si 3.803 0.027 39.393", "Ni -1.973 5.584 40.235", "Si -1.987 5.591 42.462", "Si 5.725 1.140 40.777", "Ni 3.787 4.481 43.215", "Si -0.018 2.233 36.251", "Si 1.907 3.344 37.032", "Si 1.878 3.361 39.392", "Ni -0.048 2.250 40.234", "Si -0.062 2.258 42.462", "Si 3.800 4.474 40.777", "Ni 5.712 1.147 43.215", "Si 5.732 1.135 45.525", "Si 1.866 3.367 43.935", "Ni 3.811 0.021 46.274", "Si 3.834 0.008 48.603", "Si -0.035 2.242 47.041", "Ni -1.935 5.562 49.360", "Si -1.929 5.558 51.691", "Si 5.766 1.115 50.157", "Ni 3.845 4.446 52.450", "Si 3.846 0.001 53.209", "Si 3.808 4.469 45.525", "Si 3.790 0.034 43.935", "Ni 1.886 3.355 46.274", "Si 1.909 3.342 48.603", "Si -1.960 5.576 47.041", "Ni -0.011 2.228 49.360", "Si -0.004 2.224 51.691", "Si 3.842 4.449 50.157", "Ni 5.770 1.112 52.450", "Si 1.921 3.335 53.209", "Si 1.883 1.135 45.525", "Si 5.715 3.368 43.935", "Ni 7.661 0.022 46.274", "Si 7.684 0.008 48.603", "Si 3.814 2.242 47.041", "Ni 1.914 5.561 49.360", "Si 1.920 5.558 51.691", "Si 1.917 1.115 50.157", "Ni -0.004 4.446 52.450", "Si 7.695 0.001 53.209", "Si -0.042 4.468 45.525", "Si 7.640 0.033 43.935", "Ni 5.736 3.355 46.274", "Si 5.759 3.342 48.603", "Si 1.890 5.576 47.041", "Ni 3.839 2.228 49.360", "Si 3.845 2.224 51.691", "Si -0.008 4.449 50.157", "Ni 1.921 1.112 52.450", "Si 5.771 3.335 53.209"], "doped": ["Si 3.845 2.228 7.720", "Si 5.770 3.340 8.479", "Si -1.930 3.341 10.834", "Si -0.006 4.453 11.622", "Si -0.008 4.453 13.979", "Si 1.917 5.565 14.763", "Si 1.915 5.565 17.120", "Si 1.922 5.563 7.720", "Si -0.003 0.006 8.480", "Si 7.694 0.007 10.835", "Si 1.919 1.119 11.623", "Si 1.917 1.119 13.981", "Si 3.842 2.231 14.767", "Si 3.841 2.232 17.125", "Si -0.003 2.229 7.721", "Si 1.921 3.341 8.481", "Si 1.919 3.341 10.836", "Si 3.844 4.452 11.622", "Si 3.843 4.453 13.979", "Si -1.933 5.564 14.767", "Si -1.934 5.565 17.125", "Si -1.929 5.562 7.720", "Si 3.846 0.006 8.479", "Si 3.844 0.007 10.835", "Si 5.768 1.119 11.622", "Si 5.767 1.120 13.979", "Si -0.009 2.231 14.767", "Si -0.010 2.232 17.125", "H 3.842 2.230 6.225", "H 1.920 5.561 6.226", "H 0.000 2.229 6.226", "H -1.929 5.562 6.225", "Si 7.688 0.009 17.909", "Si 7.685 0.009 20.266", "Si 1.912 1.122 21.043", "Si 1.911 1.123 23.395", "Si 3.829 2.231 24.193", "Si 3.824 2.230 26.549", "Si 5.757 3.347 27.285", "Si 5.755 3.349 29.617", "Si -0.052 4.440 30.465", "Si -0.072 4.428 32.817", "Si 1.903 5.572 33.339", "Si 5.764 3.343 17.915", "Si -1.937 3.344 20.275", "Si -0.011 4.456 21.059", "Si -0.012 4.457 23.419", "Si 1.910 5.568 24.217", "Si 1.909 5.569 26.582", "Si 7.687 0.015 27.363", "Si 7.687 0.017 29.730", "Si 1.906 1.125 30.552", "Si 1.906 1.125 32.931", "Si 3.830 2.233 33.737", "Si 3.841 0.009 17.909", "Si 3.840 0.009 20.267", "Si 5.762 1.120 21.059", "Si 5.760 1.120 23.419", "Si -0.008 2.231 24.195", "Si -0.007 2.230 26.551", "Si 1.908 3.342 27.364", "Si 1.907 3.340 29.730", "Si 3.863 4.441 30.471", "Si 3.884 4.428 32.827", "Si -1.942 5.572 33.737", "Si 1.914 3.345 17.909", "Si 1.913 3.346 20.266", "Si 3.836 4.457 21.059", "Si 3.833 4.458 23.418", "Si -1.940 5.575 24.193", "Si -1.941 5.580 26.549", "Si 3.828 0.015 27.362", "Si 3.825 0.017 29.729", "Si 5.755 1.164 30.464", "Si 5.756 1.186 32.816", "Si -0.019 2.235 33.734", "Si 1.907 5.570 36.568", "Si 7.743 0.045 37.058", "Si 7.679 0.046 39.400", "Ni 1.875 5.586 40.210", "Si 1.862 5.593 42.446", "Si 1.873 1.143 40.791", "Ni -0.062 4.485 43.214", "Si 3.840 2.235 36.149", "Si 5.759 3.345 36.964", "Si 5.726 3.363 39.356", "Ni 3.806 2.258 40.242", "Si 3.790 2.264 42.469", "Si -0.051 4.476 40.770", "Ni 1.860 1.149 43.208", "Si -1.939 5.562 36.149", "Si 3.775 0.045 37.068", "Si 3.770 0.047 39.408", "Ni -1.977 5.578 40.243", "Si -1.991 5.588 42.469", "Si 5.723 1.142 40.769", "Ni 3.781 4.485 43.220", "Si -0.022 2.237 36.145", "Si 1.909 3.278 37.056", "Si 1.876 3.330 39.400", "Ni -0.056 2.256 40.239", "Si -0.069 2.263 42.466", "Si 3.796 4.477 40.777", "Ni 5.710 1.145 43.214", "Si 5.731 1.134 45.524", "Si 1.863 3.370 43.935", "Ni 3.808 0.023 46.274", "Si 3.833 0.009 48.603", "Si -0.038 2.244 47.042", "Ni -1.936 5.561 49.360", "Si -1.929 5.558 51.691", "Si 5.766 1.116 50.157", "Ni 3.845 4.446 52.450", "Si 3.846 0.001 53.209", "Si 3.804 4.471 45.527", "Si 3.789 0.035 43.934", "Ni 1.884 3.355 46.274", "Si 1.908 3.342 48.604", "Si -1.962 5.577 47.040", "Ni -0.012 2.229 49.361", "Si -0.004 2.224 51.691", "Si 3.841 4.449 50.157", "Ni 5.770 1.112 52.450", "Si 1.921 3.335 53.209", "Si 1.881 1.136 45.521", "Si 5.714 3.369 43.933", "Ni 7.660 0.024 46.274", "Si 7.684 0.009 48.604", "Si 3.813 2.244 47.040", "Ni 1.913 5.562 49.359", "Si 1.920 5.558 51.691", "Si 1.916 1.115 50.156", "Ni -0.004 4.446 52.450", "Si 7.695 0.001 53.209", "Si -0.042 4.471 45.525", "Si 7.637 0.036 43.935", "Ni 5.735 3.356 46.270", "Si 5.759 3.342 48.602", "Si 1.888 5.577 47.040", "Ni 3.839 2.229 49.360", "Si 3.845 2.224 51.691", "Si -0.009 4.449 50.157", "Ni 1.921 1.112 52.450", "Si 5.771 3.335 53.209", "O 1.879 5.590 34.951"]}, "notes_on_the_results": {"warnings": ["In r²SCAN O lies lower inside Si than on any site that was found at the interface."]}, "run_times": ["r²SCAN relaxation in our DFT code, 34 runs (144 to 145 atoms): 90 to 593 s each on 16 vCPUs (AMD EPYC).", "search of the dopant's sites with the learned potential PET-MAD (144 atoms): 422 s on 16 vCPUs (Intel Xeon).", "r²SCAN single point in our DFT code, 21 runs (2 to 145 atoms): 3 to 671 s each on 16 vCPUs (AMD EPYC).", "HSE06 single point in our DFT code, 10 runs (144 to 145 atoms): 219 to 723 s each on 32 vCPUs (AMD EPYC).", "r²SCAN relaxation in our DFT code, 4 runs (576 to 577 atoms): 693 to 1,559 s each on 60 vCPUs (AMD EPYC, Intel Xeon).", "r²SCAN single point in our DFT code, 4 runs (576 to 577 atoms): 710 to 2,053 s each on 60 vCPUs (AMD EPYC, Intel Xeon).", "r²SCAN band edges of a bulk crystal in our DFT code, 2 runs (2 atoms): 5 s each on 16 vCPUs (AMD EPYC).", "HSE06 band edges of a bulk crystal in our DFT code (2 atoms): 7 s on 16 vCPUs (AMD EPYC)."]}